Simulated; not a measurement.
{"formula": "Y2Ni3PtP4", "space_group": "P-4m2", "property": "electric field gradients and quadrupole couplings", "method": {"name": "r²SCAN", "program": "our DFT code", "known_error": "In our tests on 74 crystals, 83 quadrupole couplings of various elements lay typically 10% from the measured ones, and within 25% four times in five, though small ones can be far off."}, "notes": ["The gradients are for atoms at rest. Vzz is the tensor's principal value of largest size. A coupling is the size of eQVzz/h, for the isotope's tabulated quadrupole moment Q (Stone, IAEA, INDC(NDS)-0833, 2021). A site's number counts its element's sites in the structure's order.", "Spin–orbit coupling is left out, which can move the gradients at and beside Pt. In our tests it moved some heavy elements' by next to nothing, and Bi's in Bi₂Se₃ by over half."], "caution": "Some of these results are doubtful; see the notes after them.", "structure": {"cell": {"a": 4.045, "c": 9.093}, "sites": [["Y", "2g", 0, 0.5, 0.26], ["Ni", "1a", 0, 0, 0], ["Ni", "2g", 0, 0.5, 0.6121], ["Pt", "1b", 0.5, 0.5, 0], ["P", "1c", 0.5, 0.5, 0.5], ["P", "1d", 0, 0, 0.5], ["P", "2g", 0, 0.5, 0.8585]], "relaxed_in": "r²SCAN", "starting_structure": "a calculated one from the Alexandria database"}, "values": {"sites": {"Y": {"Vzz_1e21_V_per_m2": -1.39, "asymmetry": 0.32}, "Ni1": {"Vzz_1e21_V_per_m2": 1.18, "asymmetry": 0.0, "Vzz_axis": "along c", "isotope": "61Ni", "quadrupole_coupling_size_MHz": 4.64, "highest_NQR_line_MHz": 2.32}, "Ni2": {"Vzz_1e21_V_per_m2": 0.57, "asymmetry": 0.18, "Vzz_axis": "along c (towards a neighbouring P)", "isotope": "61Ni", "quadrupole_coupling_size_MHz": 2.22, "highest_NQR_line_MHz": 1.12}, "Pt": {"Vzz_1e21_V_per_m2": null}, "P1": {"Vzz_1e21_V_per_m2": -4.64, "asymmetry": 0.0}, "P2": {"Vzz_1e21_V_per_m2": -4.93, "asymmetry": 0.0}, "P3": {"Vzz_1e21_V_per_m2": 1.48, "asymmetry": 0.29}}}, "ground_state": {"method": "r²SCAN", "program": "our DFT code", "energy_above_hull_meV_per_atom": 93, "magnetic_order": "none"}, "notes_on_the_results": {"notes": ["In 10²¹ V/m², Vzz comes out as −1.65 (asymmetry 0.00) at Pt. That isn't given as a value, since it's what is left of large parts that cancel, on which our codes have disagreed.", "At Ni2, a coarser mesh of k-points changes the gradient by 13%.", "By Löwdin's projections, Ni1's d orbitals hold 8.93 electrons, and dxy + dx²−y² − (dxz + dyz)/2 − dz² is +0.05, with z along the axis of Vzz; Ni2's d orbitals hold 8.85 electrons, and dxy + dx²−y² − (dxz + dyz)/2 − dz² is +0.02, with z along the axis of Vzz. These counts move charge from anions to cations, so they compare only between sites with like neighbours, and to about 0.03 electron. A positive imbalance makes Vzz more positive, but uneven p orbitals, which aren't counted, often outweigh it.", "The gradient at Ni1 and Ni2 is less sure than the known error says. In our repeats of gradients over 0.3 × 10²¹ V/m² that passed our other checks, our DFT code's and VASP's sizes differed by over a quarter at 17 of 48 sites of Ni and 12 of 44 of Ir, against 4% of all others.", "At Y, P1, P2 and P3, a coarser mesh of k-points may change the gradient by up to a quarter, or by 0.04 × 10²¹ V/m² where it is small."]}, "run_times": {"this_property": ["Our DFT code, r²SCAN single point with electric field gradients (10 atoms, 2,700 k-points): 35 s on 16 vCPUs (AMD EPYC).", "Our DFT code, r²SCAN single point with electric field gradients (10 atoms, 1,210 k-points): 52 s on 4 vCPUs (AMD EPYC).", "Our DFT code, r²SCAN single point (10 atoms, 576 k-points): 33 s on 4 vCPUs (AMD EPYC).", "Together these used 15 vCPU-minutes."]}}